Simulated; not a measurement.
{"formula": "HfSnS3", "space_group": "P2_1/m", "property": "orbital make-up of the electronic states", "method": {"name": "r²SCAN+rVV10, with Löwdin's projections of the states", "program": "our DFT code", "known_error": "In our tests on 61 crystals, our DFT code and VASP agreed within 0.05 eV on a centre and 1 point on a share nine times in ten, but another choice of orbitals often changes a share by 10 to 60% of itself, and typically moves a centre by 0.1 eV, or by 0.3 for an early metal's d and 0.7 for a metal's p."}, "notes": ["Our DFT code projects the states on free atoms' orbitals, made orthogonal by Löwdin's method, and our own script averages over energy, so counts and shares are approximate.", "A shell's centre is the mean energy of the middle 80% of its filled states, over all its element's atoms, and its marks are the means around their 10% and 90% points. Its count includes its share of the bonds, so a formally empty shell has one too.", "Energies are from the valence-band top, and states are counted down to −17 eV. A shell may have gaps between its marks, so its centre is a mean and needn't be a level. Weight in a distant band can pull a mark far out, and the centre too.", "The shares of the highest filled and the lowest empty state are means over any states that are degenerate with them. Those within 0.3 eV can differ, since a flatter band nearby can outweigh that state.", "The rest of the states lies in shells that aren't named, such as most elements' outer s, or in no orbital, as between the atoms. Most metals' empty p shells aren't projected on, so their neighbours' counts and shares take in part of that weight.", "These states are calculated without spin–orbit coupling, which would split Hf 5d and Sn 5p."], "caution": "The crystal's structure or ground state is in some doubt; see the notes after the results.", "values": {"filled_shells": {"Hf 5d": {"electrons_per_atom": 2.6, "centre_eV": null, "lower_mark_eV": null, "upper_mark_eV": -1.9}, "Sn 5s": {"electrons_per_atom": 1.8, "centre_eV": -5.84, "lower_mark_eV": -10.0, "upper_mark_eV": -1.1}, "Sn 5p": {"electrons_per_atom": 1.7, "centre_eV": null, "lower_mark_eV": null, "upper_mark_eV": -1.7}, "S 3p": {"electrons_per_atom": 4.6, "centre_eV": -3.56, "lower_mark_eV": -5.8, "upper_mark_eV": -1.8}}, "shares_within_0.3_eV_of_the_valence_band_top_percent": {"S 3p": 63, "Sn 5s": 18, "Sn 5p": 8, "Hf 5d": 7, "the rest": 3}, "shares_within_0.3_eV_of_the_conduction_band_bottom_percent": {"Hf 5d": 70, "S 3p": 15, "Sn 5p": 5, "Sn 5s": 1, "the rest": 10}, "shares_of_the_highest_filled_state_percent": {"S 3p": 63, "Sn 5s": 17, "Hf 5d": 9, "Sn 5p": 9, "the rest": 3}, "shares_of_the_lowest_empty_state_percent": {"Hf 5d": 72, "S 3p": 13, "Sn 5p": 4, "the rest": 10}}, "structure": {"cell": {"a": 7.239, "b": 3.683, "c": 8.962, "beta": 93.09}, "sites": [["Hf", "2e", 0.0635, 0.25, 0.1899], ["Sn", "2e", 0.4599, 0.25, 0.7999], ["S", "2e", 0.0878, 0.25, 0.6747], ["S", "2e", 0.3679, 0.25, 0.3433], ["S", "2e", 0.801, 0.25, 0.9792]], "relaxed_in": "r²SCAN+rVV10", "starting_structure": "a calculated one from the Alexandria database"}, "ground_state": {"method": "r²SCAN+rVV10", "program": "our DFT code", "energy_above_hull_meV_per_atom": 92, "magnetic_order": "none"}, "notes_on_the_results": {"notes": ["Part of Hf 5d lies far down, among the s bands, which pull its lower mark down to −12.6 eV, and can pull its centre too, which comes out at −4.77 eV, so neither is given as a value.", "Part of Sn 5p lies far down, among the s bands, which pull its lower mark down to −13.5 eV, and can pull its centre too, which comes out at −5.29 eV, so neither is given as a value.", "The remaining notes are on the crystal's structure and ground state.", "The crystal lies 92 meV per atom above another structure of this formula, a measured one (COD 2020347) in space group Pnma.", "At its size, the gap in r²SCAN+rVV10 is typically 20 to 40% too narrow, by our tests, and can be under half the real one."]}, "run_times": {"this_property": ["Our DFT code, r²SCAN+rVV10 single point with density of states (10 atoms, 128 k-points, 840-point k-mesh for the density of states): 37 s on 16 vCPUs (AMD EPYC)."]}}